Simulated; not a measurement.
{"fragment": "Zn(C2H5)2Cl", "formula": "ZnC4H10Cl", "face": "Rh(111)", "about": "Part of a network of reactions for the thermal atomic layer deposition of Rh on itself. The slab was cut from the crystal at rev-vdW-DF2's lattice (a = 3.811 Å), and is 6.6 Å thick, with its lowest 50% of atoms held. In rev-vdW-DF2's tests of this slab with Cl, CO and an adatom, a finer k-mesh than the energies' moved an energy of adsorption by up to 0.01 eV (0.6%), a wider cell (where the site was the same) by 0.04 eV (2.1%), and more held layers by 0.06 eV (3.0%), where the percentages are of those energies' mean size. The clean slab has no moment in rev-vdW-DF2, but r²SCAN+rVV10 has a magnetic state that is 3 meV an atom lower, which isn't used.", "method": "Plane-wave PAW DFT. rev-vdW-DF2 made the structures and vibrations, from starts that learned potentials proposed, and r²SCAN+rVV10, optB88-vdW and RPBE are single points on those structures. optB88-vdW is close kin to rev-vdW-DF2, so their agreement shows little, and RPBE has no dispersion, so it binds large fragments too weakly. A star marks what is adsorbed. Each fragment is alone in its cell on a clean face, where a film that grows is crowded and rough. Energies are electronic, with no zero-point energy unless they say so. The slab is Rh64, with its lowest 32 atoms held, in a cell of 1.01 nm² by 25 Å, with a dipole correction. Its k-mesh is 2×2 shifted for structures and 3×3 shifted for energies, which are extrapolated from a Gaussian smearing of 0.2 eV. Each energy had a search for lower electronic states. rev-vdW-DF2's also tested for a magnet, and the other methods have spin only where it found one. Free molecules and solids were relaxed in rev-vdW-DF2 too, in cells and meshes of their own, and each method has one cutoff for them and the slab. Atoms count as bonded within 1.22 times the sum of their covalent radii plus 0.1 Å, and hollows of different stacking aren't told apart. Wavenumbers are with the slab held still, so by the reduced mass the stretch of a bond to one of its atoms is too low, by up to about half where that atom is much the lighter.", "search": "The learned potential PET-MAD relaxed 112 starts, which were made by docking it at random sites. Another learned potential relaxed 144 more starts. DFT relaxed 2 of the proposed structures.", "known_errors": ["Against 9 binding energies of H, O and small molecules on Ru, Rh and Ir, derived from measurements, the mean absolute error was 0.33 eV (29% of the mean size) in rev-vdW-DF2, 0.49 (43%) in r²SCAN+rVV10, 0.33 (29%) in optB88-vdW and 0.29 (25%) in RPBE. In rev-vdW-DF2, all of them were too strong. RPBE's error is mostly that of NH₃ and two alkanes, which it binds too weakly or not at all. In rev-vdW-DF2, 7 differences between them of over 0.2 eV (0.61 on average) were 25% off, and 100% had the right sign. So rev-vdW-DF2 missed our pass mark (0.2 eV and 25%, with differences under 50% off and 85% right in sign). Trends between faces are barely tested. No measured case had a halogen, a precursor or a large ligand, or was on Mo or a compound.", "In all 26 whole reactions that were checked against tabulated enthalpies (of metal halides, carbonyls and RuO₄), all four methods put the way from the gaseous precursor to the film too far uphill, by a mean 1.6 to 1.9 eV a molecule (47% to 57% of the mean size). Their spread doesn't show this error, and how it's shared among the steps is unknown.", "A random 75 early fragments were searched again, about three times as hard and from another seed. In rev-vdW-DF2 that found a state over 0.1 eV lower (3% of a mean formation energy) in 6 of them, by at most 0.8 eV. The larger ones among them had had about 50 to 65 starts on PET-MAD, where later ones have 112."], "first_starts_that_became_something_else_on_PET-MAD": {"Zn(C2H5)* + C2H5* + Cl*": 104, "ZnCl* + 2 C2H5*": 4, "Zn(C2H5)Cl* + C2H5*": 4}, "outcome": "No minimum was found in which it stays whole. In rev-vdW-DF2 the lowest of its starts relaxed to Zn(C2H5)* + C2H5* + Cl*.", "run_times": ["a search for a fragment's poses with the learned potential PET-MAD (80 atoms): 603 s on 16 vCPUs (AMD EPYC).", "relaxations with a learned potential, and not DFT (80 atoms): 44 s on one shared H100.", "rev-vdW-DF2 relaxation of a slab, 3 runs (64 to 80 atoms): 27 to 893 s each on 16 vCPUs (AMD EPYC, Intel Xeon).", "rev-vdW-DF2 single point on a slab, with a search for lower electronic states, 2 runs (64 atoms): 18 to 247 s each on 16 vCPUs (AMD EPYC).", "r²SCAN+rVV10 single point on a slab, with a search for lower electronic states (64 atoms): 101 s on 16 vCPUs (AMD EPYC).", "optB88-vdW single point on a slab, with a search for lower electronic states (64 atoms): 40 s on 16 vCPUs (AMD EPYC).", "RPBE single point on a slab, with a search for lower electronic states (64 atoms): 29 s on 16 vCPUs (AMD EPYC)."]}